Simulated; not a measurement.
{"formula": "MnAl2Se3S", "space_group": "P1", "property": "quasiparticle band gap", "method": {"name": "G₀W₀ from r²SCAN, without phonons or spin–orbit coupling, but for the values that name the coupling", "program": "VASP 6.6.1", "known_error": "In our tests on 16 magnetic insulators of 3d metals, G₀W₀ from r²SCAN missed the measured gap, mostly an optical one, by 0.35 eV on average and by 1.1 at worst, and was usually too narrow."}, "notes": ["Whether the gap is direct is judged in the zone of the magnetic cell, which is twice as large as the crystal's primitive cell and folds its bands.", "Excitations within a partly filled d shell can absorb light far below this gap.", "VASP gives the quasiparticle levels, in the ground state's magnetic order, and our own scripts extrapolate them in k-points and basis and interpolate them between k-points.", "The remaining notes are on the crystal's structure and ground state.", "r²SCAN can choose the wrong magnetic order, or give one to a crystal that really has none."], "caution": "Some of these results are doubtful; see the notes after them.", "values": {"band_gap_eV": 4.1, "gap_type": "indirect, but nearly direct", "least_direct_gap_eV": 4.12, "numerical_error_eV": 0.16, "band_gap_with_spin_orbit_eV": 4.07, "band_gap_in_r²SCAN_eV": 2.66, "quasiparticle_weight_at_valence_top": 0.77, "quasiparticle_weight_at_conduction_bottom": 0.76}, "structure": {"cell": {"a": 5.628, "b": 5.679, "c": 6.631, "alpha": 115.28, "beta": 114.29, "gamma": 90.54}, "sites": [["Mn", "1a", 0, 0, 0], ["Al", "1a", 0.2418, 0.7312, 0.4868], ["Al", "1a", 0.4846, 0.4861, 0.9951], ["Se", "1a", 0.1123, 0.5899, 0.7261], ["Se", "1a", 0.6003, 0.1188, 0.7272], ["Se", "1a", 0.8598, 0.8613, 0.2601], ["S", "1a", 0.3692, 0.389, 0.2463]], "relaxed_in": "r²SCAN", "starting_structure": "a calculated one from the Open Quantum Materials Database"}, "ground_state": {"method": "r²SCAN", "program": "our DFT code", "energy_above_hull_meV_per_atom": 3, "band_gap_eV": 2.66, "magnetic_order": "antiferromagnetic"}, "notes_on_the_results": {"notes": ["Other k-points, in another valley or along a flat band, lie so near an edge in energy that whether the gap is direct is too close to tell.", "By their charge within the atoms' spheres, the states at the top are 37% Se p and 16% Mn d, and those at the bottom 29% Mn d. At the bottom, most of the charge lies between the spheres. An empty d level lies within the error of the bottom, so which kind of state is lowest is too close to tell. In these runs r²SCAN's own gap is 2.66 eV, and these two states lie 2.74 eV apart in it. The electrons' permittivity ε∞, in the RPA on r²SCAN's orbitals, is 4.9 on the finest mesh. The quasiparticles' weights Z are 0.77 at the top and 0.76 at the bottom.", "Convergence: meshes of 4 and 8 k-points, with the screening and the empty bands cut off at 100 eV, put the two edge states 4.08 eV apart. Extrapolating the mesh changes that by +0.01 eV, and extrapolating the basis by +0.02 eV. These steps are numerical, and only their sum is G₀W₀'s gap. The basis's effect was found on a coarse mesh, in the chemical cell with parallel spins, with cutoffs of up to 340 eV, and carried to these states by a fit on their orbitals. The gap's numerical error is about ±0.16 eV, mostly from the basis.", "With spin–orbit coupling and the spins along c, the gap is 4.07 eV. The shifts are those of like states in self-consistent r²SCAN+U, at the edges' k-points and others near them in energy. That run has a U of 4 eV, starts from the collinear filling of the d orbitals, and tries no other."]}, "run_times": {"this_property": ["Our DFT code, r²SCAN single point with band energies (14 atoms, 140 k-points, bands at 1 k-point, spin-polarised): 18 s on 16 vCPUs (AMD EPYC)."]}}